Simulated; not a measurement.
{"formula": "Na3GaB4O9", "space_group": "P2_1/m", "property": "Bader charges", "method": {"name": "r²SCAN, with Bader's analysis of the density", "program": "our DFT code", "known_error": "In our tests on over 100 crystals, our DFT code's and VASP's mean charges of an element differed by 0.01 e in the median, and by about 0.3 e at most, in perchlorates, where our DFT code's match a calculation with all the electrons."}, "notes": ["Sites are numbered by element in the order of the structure's list, and are given only where an element's atoms differ by 0.05 e or more.", "A Bader charge is not an oxidation state: in a salt it's usually smaller, and in an alloy it also counts how the atoms share the space.", "Our own script averages the atoms' charges, and gives any maximum of the density on a bond between two like atoms of a non-metal or metalloid to those atoms.", "The remaining notes are on the crystal's structure and ground state.", "The gap in r²SCAN is typically 20 to 30% too narrow, by our tests."], "structure": {"cell": {"a": 6.216, "b": 8.688, "c": 6.794, "beta": 99.28}, "sites": [["Na", "2e", 0.0767, 0.25, 0.0045], ["Na", "4f", 0.2477, 0.5332, 0.3231], ["Ga", "2e", 0.2925, 0.25, 0.6343], ["B", "2e", 0.484, 0.25, 0.2798], ["B", "2e", 0.6229, 0.25, 0.9719], ["B", "4f", 0.2541, 0.5446, 0.7804], ["O", "2e", 0.2824, 0.25, 0.3635], ["O", "2e", 0.4335, 0.25, 0.0656], ["O", "2e", 0.576, 0.25, 0.7586], ["O", "4f", 0.137, 0.0867, 0.72], ["O", "4f", 0.2346, 0.6106, 0.9602], ["O", "4f", 0.3839, 0.6081, 0.6553]], "relaxed_in": "r²SCAN", "starting_structure": "a measured one from the Crystallography Open Database"}, "values": {"mean_charges_e": {"Na": 0.89, "Ga": 1.95, "B": 2.42, "O": -1.59}, "charges_of_unlike_sites_e": {"O1": -1.51, "O2": -1.65, "O3": -1.51, "O4": -1.54, "O5": -1.64, "O6": -1.64}, "mean_basin_volumes_Å3": {"Na": 8.5, "Ga": 8.6, "B": 1.4, "O": 15.6}}, "ground_state": {"method": "r²SCAN", "program": "our DFT code", "energy_above_hull_meV_per_atom": 0, "magnetic_order": "none"}, "run_times": {"this_property": ["Our DFT code, r²SCAN single point with Bader charges (34 atoms, 108 k-points): 23 s on 16 vCPUs (AMD EPYC)."]}}